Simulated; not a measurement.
{"formula": "Mg3WO6", "space_group": "Pa-3", "property": "refractive index and optical absorption", "method": {"name": "r²SCAN by independent particles, moved to HSE06's gap, without excitons, local fields, phonons or spin–orbit coupling", "program": "dft", "known_error": "In our tests on 54 crystals with direct gaps over 1.2 eV, it missed the refractive index measured below the gap by 3% on average, while Abbe numbers were about a quarter too high, and absorption near the edge was often only half the measured."}, "notes": ["If p, d or f levels of W form a band edge, spin–orbit coupling mixes them, which can brighten a weak or forbidden transition, though not one that parity forbids.", "The onsets share the error of HSE06's gap. In our tests on 35 oxides of early transition metals to which it gave over 4 eV, HSE06's gap was always wider than the measured one, mostly an edge of absorption, by 1.0 eV on average.", "Coordinates of k are in the reciprocal axes of the conventional cell.", "The remaining notes are on the crystal's structure and ground state.", "In a wide-gap oxide of Ti, V, Nb, Ta, Mo or W, the gap in r²SCAN is typically 0 to 15% below the measured edge of absorption, by our tests.", "With spin–orbit coupling a gap in r²SCAN is usually too narrow, so it needn't be nearer the real one than the gap without."], "caution": "Some of these results are doubtful; see the notes after them.", "structure": {"cell": {"a": 9.819}, "sites": [["Mg", "24d", 0.0939, 0.2477, 0.3692], ["W", "8c", 0.379, 0.379, 0.379], ["O", "24d", 0.0435, 0.192, 0.5633], ["O", "24d", 0.0912, 0.7086, 0.6948]], "relaxed_in": "r²SCAN", "starting_structure": "a calculated one from the Materials Project"}, "values": {"refractive_index_at_long_wavelengths": 1.88, "electronic_permittivity": 3.55, "refractive_index_at_589_nm": 1.93, "abbe_number": 30, "onset_of_direct_absorption_at_1_per_μm_eV": 5.24, "onset_above_band_gap_eV": 0.05, "onset_of_direct_absorption_at_10_per_μm_eV": 5.43, "direct_absorption_at_589_nm_per_μm": 0, "efficiency_of_an_ideal_solar_cell_0.5_μm_thick_by_direct_absorption_percent": 0.0}, "ground_state": {"method": "r²SCAN", "program": "dft", "energy_above_hull_meV_per_atom": 73, "magnetic_order": "none"}, "notes_on_the_results": {"notes": ["Every transition is moved up by 1.13 eV, which makes the least direct gap 5.19 eV, as in HSE06. That is also its band gap.", "The transition across r²SCAN's least direct gap, at a point near k = (0.35, 0, 0), is weak: its Kane energy 2|p|²/m is 0.02 eV, as a mean over polarisations. Several states lie at each end, and the Kane energy is summed over those at one end. The first transition at that point whose mean Kane energy is 1 eV or more lies 0.65 eV higher.", "Up to 12 eV, the mean ε₂, smoothed by 0.1 eV, has peaks of 6.7 at 6.2 eV and 4.5 at 10.6 eV.", "Spin–orbit coupling, which is left out, narrows the least direct gap by 0.10 eV, and may move the onsets by as much.", "The remaining notes are on the crystal's structure and ground state.", "Another structure of this formula, one from Alexandria in space group R-3, lies 40 meV per atom below the crystal.", "The ground state's band edges weren't searched for again with spin–orbit coupling, so its gap with that may be too wide."]}, "run_times": {"this_property": ["HSE06 single point with band energies (80 atoms, 2×2×2 k-mesh, bands at 2 k-points): 61 s on 32 vCPUs (Intel Xeon).", "r²SCAN single point with independent-particle optics (80 atoms, 3×3×3 k-mesh, 574 bands, k·p interpolation between the k-points): 82 s on 16 vCPUs (Intel Xeon).", "r²SCAN single point with independent-particle optics (80 atoms, 3×3×3 k-mesh, 1 k-point for the optics, 168 empty bands): 39 s on 16 vCPUs (Intel Xeon).", "Together these used 65 vCPU-minutes."]}}